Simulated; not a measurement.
{"formula": "Li2B6O9F2", "space_group": "Cc", "property": "point defect", "of": {"defect": "interstitial F"}, "method": {"name": "HSE06 supercell at one k-point, with the atoms held where r²SCAN left them after a search in PBEsol, and corrected for its size", "program": "VASP 6.6.1, with our DFT code for the band gap and the permittivities, and pydefect 0.10.1 for the correction"}, "notes": ["Charges from +1 to −1 were calculated, in a supercell of 114 atoms whose images lie 10.9 Å apart. There, at one mean-value k-point, away from Γ, VASP relaxed nine defect structures with PBEsol, and then, with r²SCAN, the best at each charge that the defect held. A relaxation stops, often at its first step in the second functional, once it is predicted to gain under 4 meV more in the first or 8 meV in the second, and that gain is counted. One that runs out of steps may have up to 50 meV left. The size correction (after Kumagai and Oba) uses a static permittivity of 4.5 to 4.9 by axis.", "Each charge's spin was chosen at a k-point that splits degenerate levels, and in PBEsol unless another came close there, so a higher one may be the true one. Only its likeliest places were calculated, so a lower one may have been missed. Only the nearest neighbours are listed, so longer bonds may be left out.", "The remaining notes are on the crystal's structure and ground state.", "The gap in r²SCAN is typically 20 to 30% too narrow, by our tests."], "caution": "Some of these results are doubtful; see the notes after them.", "values": {"host_band_gap_eV": 8.12, "stable_charges": [1, 0, -1], "transition_levels": [{"charges": "+1/0", "above_valence_band_eV": 0.57, "below_conduction_band_eV": 7.55}, {"charges": "0/-1", "above_valence_band_eV": 1.95, "below_conduction_band_eV": 6.17}]}, "structure": {"cell": {"a": 4.817, "b": 16.19, "c": 10.027, "beta": 91.91}, "sites": [["Li", "4a", 0, 0.036, 0], ["Li", "4a", 0.0807, 0.2545, 0.17], ["B", "4a", -0.007, 0.0951, 0.707], ["B", "4a", 0.039, 0.3683, 0.6027], ["B", "4a", 0.2295, 0.2573, 0.4608], ["B", "4a", 0.245, 0.4663, 0.765], ["B", "4a", 0.3429, 0.1634, 0.8754], ["B", "4a", 0.4835, 0.148, 0.3419], ["O", "4a", 0.0235, 0.269, 0.3651], ["O", "4a", 0.1549, 0.4178, 0.868], ["O", "4a", 0.1813, 0.153, 0.7664], ["O", "4a", 0.192, 0.4442, 0.6355], ["O", "4a", 0.2514, 0.3057, 0.5701], ["O", "4a", 0.342, 0.1174, 0.9892], ["O", "4a", 0.3822, 0.1636, 0.2157], ["O", "4a", 0.3951, 0.4656, 0.3027], ["O", "4a", 0.4248, 0.1974, 0.4483], ["F", "4a", 0.1241, 0.054, 0.6004], ["F", "4a", 0.2654, 0.3597, 0.1516]], "relaxed_in": "r²SCAN", "starting_structure": "a calculated one from the Materials Project"}, "ground_state": {"method": "r²SCAN", "program": "our DFT code", "energy_above_hull_meV_per_atom": 0, "magnetic_order": "none"}, "notes_on_the_results": {"notes": ["VASP then ran HSE06 on three of the defect's structures and on the perfect cell, with the atoms held. Those are the states that were stable in r²SCAN or might become so, and the hybrid hasn't tested any other charge. The valence-band top is the perfect cell's highest level, moved by r²SCAN's step from its k-point to the true top, and the gap of 8.1 eV is HSE06's by our DFT code.", "As the Fermi level rises through the gap, the defect's charge goes from +1 to 0, then −1. (+1/0) lies 0.57 eV above the valence-band top and 7.55 eV below the conduction-band bottom. (0/−1) lies 1.95 eV above the valence-band top and 6.17 eV below the conduction-band bottom.", "Counting from the valence-band top, the study from r²SCAN's energies, in the same gap, has (+1/0) at 0.49 eV; (0/−1) at 2.07 eV.", "At a charge of −1, it has 1 B at 1.48 Å and 1 Li at 1.92 Å, and one Li atom has moved 0.9 Å towards it. At a charge of 0, with one unpaired electron and 92% of the atoms' spin on two O, it has 1 B at 1.41 Å. At a charge of +1, it has 1 O at 1.45 Å, and one Li atom has moved 1.3 Å away from it.", "At a charge of +1, HSE06 leaves a force of 1.6 eV/Å, net of any in the perfect cell, on an atom, so that state might gain up to some tenths of an eV by relaxing.", "In the study in r²SCAN, the last hole at a charge of +1 is bound hardly more deeply, if at all, than one that traps itself in the perfect crystal, which gains 1.26 eV with its self-interaction avoided. So it may belong or pass to the host, and that charge may not be stable. HSE06 often makes so wide a gap too narrow, by a few tenths of an eV or, in the widest, by over 2 eV, so levels may lie further from one edge or both than is given, and one just inside the true gap may be missed."], "on_the_method": {"known_error": "This sort of defect wasn't checked systematically, but donors' levels deeper than 0.1 eV were 0.3 eV from measured ones on average, and anion vacancies' 0.5 eV."}}, "run_times": {"this_property": ["Our DFT code, r²SCAN single point (38 atoms, 30 k-points): 26 s on 4 vCPUs (Intel Xeon).", "Our DFT code, HSE06 single point with band energies (38 atoms, 20 k-points, bands at 1 k-point): 94 s on 16 vCPUs (AMD EPYC).", "Our DFT code, r²SCAN single point with band energies (38 atoms, 48 k-points, bands at 4 k-points): 9 s on 16 vCPUs (AMD EPYC).", "Our DFT code, r²SCAN DFPT Γ-point phonons, permittivity and Born charges with their ground state (38 atoms, 30 k-points, further k-points of its own for the field's response): 99 s on 16 vCPUs (AMD EPYC).", "pydefect, finite-size charge corrections, 12 runs: 2 to 3 s each on 4 vCPUs, summing to 29 s.", "Its runs, timed or not, include those on the perfect crystal, and the semilocal search for the defect's structures."]}}